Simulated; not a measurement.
{"material": "amorphous Si₀.₇Ge₀.₃O₂ on 4H-SiC", "family": "amorphous insulators on GaN and silicon carbide", "design": {"channel": "4H-SiC", "host": "Si", "guest": "Ge", "share": 0.3, "nitrogen": 0}, "what": "one periodic stack of amorphous Si₀.₇Ge₀.₃O₂ and 4H-SiC(0001), with two interfaces", "formula": "C120Ge11H24O84Si145", "method": "Quenched from the melt with the learned potential PET-MAD, and partly relaxed in r²SCAN with the channel's inner planes held. The barriers use this stack's line-up, HSE06 edges for the channel, and dielectric-dependent PBE0 edges for the vibrating glass. The channel is two mirrored halves, whose backs are capped with hydrogen and face each other across a gap.", "check_against_measurements": {"summary": "Barriers for holes were compared with 18 photoemission values from three groups, mostly of simple oxides on GaN. A change of insulator within one group's values was 0.63 eV off, against 1.03 eV for predicting no change, but among the metal oxides alone it was hardly better than predicting no change. Barriers for electrons failed the same check (1.6 eV off, no better than no change), and oxynitrides, the interface's own dipole and the other properties are unchecked.", "properties": {"barrier for holes": {"bar": "missed, with an error in a change of 0.63 eV, where 0.5 was allowed and predicting no change gives 1.03", "least_change_taken_as_resolved": "0.65 eV"}}, "failed": {"barrier for electrons": "an error in a change of 1.63 eV, against a bar of 0.50 and 1.60 for predicting no change"}}, "known_limit": "Against 12 measured cases on GaN and SiC, ten of this method's conduction edges were within about 0.8 eV, as often high as low. MgO's was about 3 eV too low, and that of an oxide of Al and Ti 1.5 eV too high. So a change in the barrier for electrons between insulators was no better than predicting none.", "caveats": ["By our own rule, a cell is partly crystallised if its cations' strongest Bragg peak is over half a perfect crystal's. Glassy ones have 0.15 to 0.4 of it, and some lie between.", "The hybrid's gaps of these glasses can miss those of real films by about 2 eV either way. Silica's is 9.9 eV against a measured 8.9 (Afanas'ev and Stesmans, 2000), and MgO's barriers on GaN are 2.3 eV for holes and 0.1 for electrons, against a measured 1.2 and 2.8 (Supardan and colleagues, 2019)."], "against_photoemission": "This very pair wasn't compared. In the check's SiO₂ on 4H-SiC, the insulator's conduction edge over the channel's valence edge is 0.13 eV above one group's measured value, and the barrier for holes is 0.88 eV above one group's measured value. This design may miss by another amount.", "quench_ps": 13.8, "partly_crystallised": false, "strongest_bragg_peak_of_the_cations": 0.184, "barriers_ev": {"electrons": 1.877, "holes": 3.14}, "r2scan_gap_at_one_k_point_ev": 2.366, "largest_force_left_ev_angstrom": 0.087, "structure_from_learned_potential": {"lattice_angstrom": [[9.228, 5.328, 0.0], [-9.228, 5.328, 0.0], [0.0, 0.0, 45.043]], "sites_fractional": [["Si", 0.0026, 0.503, 0.6065], ["Si", 0.1658, 0.8309, 0.6086], ["Si", 0.9932, 0.9975, 0.6101], ["Si", 0.1613, 0.3323, 0.6085], ["Si", 0.3294, 0.6653, 0.6091], ["Si", 0.3363, 0.1649, 0.6113], ["Si", 0.5022, 0.5045, 0.6091], ["Si", 0.6689, 0.8318, 0.6077], ["Si", 0.5014, 0.997, 0.6088], ["Si", 0.6739, 0.3357, 0.6094], ["Si", 0.8306, 0.6667, 0.609], ["Si", 0.8347, 0.1613, 0.6075], ["C", 0.168, 0.6681, 0.5926], ["C", 0.3342, 0.9991, 0.5954], ["C", 0.1674, 0.1651, 0.5965], ["C", 0.3315, 0.4991, 0.5951], ["C", 0.4994, 0.83, 0.5949], ["C", 0.5024, 0.3335, 0.5965], ["C", 0.6668, 0.6664, 0.5932], ["C", 0.8319, 0.9968, 0.5926], ["C", 0.6672, 0.1658, 0.5949], ["C", 0.8345, 0.5019, 0.5942], ["C", 1.0, 0.8336, 0.5954], ["C", 0.9972, 0.3328, 0.5934], ["Si", 0.1671, 0.6671, 0.552], ["Si", 0.3332, 1.0, 0.5532], ["Si", 0.167, 0.1661, 0.5537], ["Si", 0.3331, 0.5001, 0.5531], ["Si", 0.4997, 0.8324, 0.5529], ["Si", 0.5002, 0.3332, 0.5536], ["Si", 0.6668, 0.6667, 0.5523], ["Si", 0.8332, 0.9991, 0.552], ["Si", 0.6666, 0.1666, 0.5529], ["Si", 0.8332, 0.5005, 0.5526], ["Si", 0.9997, 0.8334, 0.5533], ["Si", 0.9994, 0.3331, 0.5522], ["C", 0.1667, 0.5, 0.5386], ["C", 0.3333, 0.8333, 0.5386], ["C", 0.1667, 1.0, 0.5386], ["C", 0.3333, 0.3333, 0.5386], ["C", 0.5, 0.6667, 0.5386], ["C", 0.5, 0.1667, 0.5386], ["C", 0.6667, 0.5, 0.5386], ["C", 0.8333, 0.8333, 0.5386], ["C", 0.6667, 1.0, 0.5386], ["C", 0.8333, 0.3333, 0.5386], ["C", 0.0, 0.6667, 0.5386], ["C", 0.0, 0.1667, 0.5386], ["Si", 0.1667, 0.5, 0.4966], ["Si", 0.3333, 0.8333, 0.4966], ["Si", 0.1667, 1.0, 0.4966], ["Si", 0.3333, 0.3333, 0.4966], ["Si", 0.5, 0.6667, 0.4966], ["Si", 0.5, 0.1667, 0.4966], ["Si", 0.6667, 0.5, 0.4966], ["Si", 0.8333, 0.8333, 0.4966], ["Si", 0.6667, 1.0, 0.4966], ["Si", 0.8333, 0.3333, 0.4966], ["Si", 0.0, 0.6667, 0.4966], ["Si", 0.0, 0.1667, 0.4966], ["C", 0.1667, 0.6667, 0.4826], ["C", 0.3333, 0.0, 0.4826], ["C", 0.1667, 0.1667, 0.4826], ["C", 0.3333, 0.5, 0.4826], ["C", 0.5, 0.8333, 0.4826], ["C", 0.5, 0.3333, 0.4826], ["C", 0.6667, 0.6667, 0.4826], ["C", 0.8333, 0.0, 0.4826], ["C", 0.6667, 0.1667, 0.4826], ["C", 0.8333, 0.5, 0.4826], ["C", 0.0, 0.8333, 0.4826], ["C", 0.0, 0.3333, 0.4826], ["Si", 0.1667, 0.6667, 0.4407], ["Si", 0.3333, 0.0, 0.4407], ["Si", 0.1667, 0.1667, 0.4407], ["Si", 0.3333, 0.5, 0.4407], ["Si", 0.5, 0.8333, 0.4407], ["Si", 0.5, 0.3333, 0.4407], ["Si", 0.6667, 0.6667, 0.4407], ["Si", 0.8333, 0.0, 0.4407], ["Si", 0.6667, 0.1667, 0.4407], ["Si", 0.8333, 0.5, 0.4407], ["Si", 0.0, 0.8333, 0.4407], ["Si", 0.0, 0.3333, 0.4407], ["C", 1.0, 0.5, 0.4268], ["C", 0.1667, 0.8333, 0.4268], ["C", 0.0, 0.0, 0.4268], ["C", 0.1667, 0.3333, 0.4268], ["C", 0.3333, 0.6667, 0.4268], ["C", 0.3333, 0.1667, 0.4268], ["C", 0.5, 0.5, 0.4268], ["C", 0.6667, 0.8333, 0.4268], ["C", 0.5, 1.0, 0.4268], ["C", 0.6667, 0.3333, 0.4268], ["C", 0.8333, 0.6667, 0.4268], ["C", 0.8333, 0.1667, 0.4268], ["Si", 1.0, 0.5, 0.3848], ["Si", 0.1667, 0.8333, 0.3848], ["Si", 0.0, 0.0, 0.3848], ["Si", 0.1667, 0.3333, 0.3848], ["Si", 0.3333, 0.6667, 0.3848], ["Si", 0.3333, 0.1667, 0.3848], ["Si", 0.5, 0.5, 0.3848], ["Si", 0.6667, 0.8333, 0.3848], ["Si", 0.5, 1.0, 0.3848], ["Si", 0.6667, 0.3333, 0.3848], ["Si", 0.8333, 0.6667, 0.3848], ["Si", 0.8333, 0.1667, 0.3848], ["C", 0.1667, 0.6667, 0.3708], ["C", 0.3333, 0.0, 0.3708], ["C", 0.1667, 0.1667, 0.3708], ["C", 0.3333, 0.5, 0.3708], ["C", 0.5, 0.8333, 0.3708], ["C", 0.5, 0.3333, 0.3708], ["C", 0.6667, 0.6667, 0.3708], ["C", 0.8333, 0.0, 0.3708], ["C", 0.6667, 0.1667, 0.3708], ["C", 0.8333, 0.5, 0.3708], ["C", 0.0, 0.8333, 0.3708], ["C", 0.0, 0.3333, 0.3708], ["H", 0.1667, 0.6667, 0.347], ["H", 0.3333, 0.0, 0.347], ["H", 0.1667, 0.1667, 0.347], ["H", 0.3333, 0.5, 0.347], ["H", 0.5, 0.8333, 0.347], ["H", 0.5, 0.3333, 0.347], ["H", 0.6667, 0.6667, 0.347], ["H", 0.8333, 0.0, 0.347], ["H", 0.6667, 0.1667, 0.347], ["H", 0.8333, 0.5, 0.347], ["H", 0.0, 0.8333, 0.347], ["H", 0.0, 0.3333, 0.347], ["Si", 0.9975, 0.5032, 0.0005], ["Si", 0.1654, 0.8408, 0.9989], ["Si", 0.998, 0.0038, 0.0018], ["Si", 0.165, 0.3447, 0.0003], ["Si", 0.3362, 0.6765, 0.0002], ["Si", 0.3272, 0.1689, 0.9992], ["Si", 0.5012, 0.5024, 0.9988], ["Si", 0.6613, 0.8386, 0.9998], ["Si", 0.5016, 0.0135, 0.0002], ["Si", 0.6718, 0.341, 0.9992], ["Si", 0.8345, 0.6696, 0.0002], ["Si", 0.8364, 0.1699, 0.0003], ["C", 0.1662, 0.6719, 0.0125], ["C", 0.3314, 0.005, 0.0139], ["C", 0.1651, 0.1747, 0.014], ["C", 0.3367, 0.5074, 0.0134], ["C", 0.4993, 0.8429, 0.0145], ["C", 0.4993, 0.3341, 0.0122], ["C", 0.6663, 0.6711, 0.0126], ["C", 0.8305, 0.0011, 0.0141], ["C", 0.6708, 0.1742, 0.0137], ["C", 0.8332, 0.5044, 0.0153], ["C", 0.9994, 0.8364, 0.0144], ["C", 0.9981, 0.3379, 0.0148], ["Si", 0.1665, 0.6679, 0.0554], ["Si", 0.3328, 0.0006, 0.0558], ["Si", 0.1667, 0.1684, 0.0559], ["Si", 0.3343, 0.5013, 0.0556], ["Si", 0.4998, 0.8352, 0.056], ["Si", 0.4998, 0.3332, 0.0552], ["Si", 0.6665, 0.6674, 0.0554], ["Si", 0.8325, 0.9998, 0.056], ["Si", 0.6676, 0.1682, 0.0558], ["Si", 0.8332, 0.5004, 0.0563], ["Si", 0.9999, 0.8333, 0.0561], ["Si", 0.9993, 0.3339, 0.0562], ["C", 0.1667, 0.5, 0.0698], ["C", 0.3333, 0.8333, 0.0698], ["C", 0.1667, 1.0, 0.0698], ["C", 0.3333, 0.3333, 0.0698], ["C", 0.5, 0.6667, 0.0698], ["C", 0.5, 0.1667, 0.0698], ["C", 0.6667, 0.5, 0.0698], ["C", 0.8333, 0.8333, 0.0698], ["C", 0.6667, 1.0, 0.0698], ["C", 0.8333, 0.3333, 0.0698], ["C", 0.0, 0.6667, 0.0698], ["C", 0.0, 0.1667, 0.0698], ["Si", 0.1667, 0.5, 0.1118], ["Si", 0.3333, 0.8333, 0.1118], ["Si", 0.1667, 1.0, 0.1118], ["Si", 0.3333, 0.3333, 0.1118], ["Si", 0.5, 0.6667, 0.1118], ["Si", 0.5, 0.1667, 0.1118], ["Si", 0.6667, 0.5, 0.1118], ["Si", 0.8333, 0.8333, 0.1118], ["Si", 0.6667, 1.0, 0.1118], ["Si", 0.8333, 0.3333, 0.1118], ["Si", 0.0, 0.6667, 0.1118], ["Si", 0.0, 0.1667, 0.1118], ["C", 0.1667, 0.6667, 0.1258], ["C", 0.3333, 0.0, 0.1258], ["C", 0.1667, 0.1667, 0.1258], ["C", 0.3333, 0.5, 0.1258], ["C", 0.5, 0.8333, 0.1258], ["C", 0.5, 0.3333, 0.1258], ["C", 0.6667, 0.6667, 0.1258], ["C", 0.8333, 0.0, 0.1258], ["C", 0.6667, 0.1667, 0.1258], ["C", 0.8333, 0.5, 0.1258], ["C", 0.0, 0.8333, 0.1258], ["C", 0.0, 0.3333, 0.1258], ["Si", 0.1667, 0.6667, 0.1677], ["Si", 0.3333, 0.0, 0.1677], ["Si", 0.1667, 0.1667, 0.1677], ["Si", 0.3333, 0.5, 0.1677], ["Si", 0.5, 0.8333, 0.1677], ["Si", 0.5, 0.3333, 0.1677], ["Si", 0.6667, 0.6667, 0.1677], ["Si", 0.8333, 0.0, 0.1677], ["Si", 0.6667, 0.1667, 0.1677], ["Si", 0.8333, 0.5, 0.1677], ["Si", 0.0, 0.8333, 0.1677], ["Si", 0.0, 0.3333, 0.1677], ["C", 1.0, 0.5, 0.1816], ["C", 0.1667, 0.8333, 0.1816], ["C", 0.0, 0.0, 0.1816], ["C", 0.1667, 0.3333, 0.1816], ["C", 0.3333, 0.6667, 0.1816], ["C", 0.3333, 0.1667, 0.1816], ["C", 0.5, 0.5, 0.1816], ["C", 0.6667, 0.8333, 0.1816], ["C", 0.5, 1.0, 0.1816], ["C", 0.6667, 0.3333, 0.1816], ["C", 0.8333, 0.6667, 0.1816], ["C", 0.8333, 0.1667, 0.1816], ["Si", 1.0, 0.5, 0.2236], ["Si", 0.1667, 0.8333, 0.2236], ["Si", 0.0, 0.0, 0.2236], ["Si", 0.1667, 0.3333, 0.2236], ["Si", 0.3333, 0.6667, 0.2236], ["Si", 0.3333, 0.1667, 0.2236], ["Si", 0.5, 0.5, 0.2236], ["Si", 0.6667, 0.8333, 0.2236], ["Si", 0.5, 1.0, 0.2236], ["Si", 0.6667, 0.3333, 0.2236], ["Si", 0.8333, 0.6667, 0.2236], ["Si", 0.8333, 0.1667, 0.2236], ["C", 0.1667, 0.6667, 0.2376], ["C", 0.3333, 0.0, 0.2376], ["C", 0.1667, 0.1667, 0.2376], ["C", 0.3333, 0.5, 0.2376], ["C", 0.5, 0.8333, 0.2376], ["C", 0.5, 0.3333, 0.2376], ["C", 0.6667, 0.6667, 0.2376], ["C", 0.8333, 0.0, 0.2376], ["C", 0.6667, 0.1667, 0.2376], ["C", 0.8333, 0.5, 0.2376], ["C", 0.0, 0.8333, 0.2376], ["C", 0.0, 0.3333, 0.2376], ["H", 0.1667, 0.6667, 0.2614], ["H", 0.3333, 0.0, 0.2614], ["H", 0.1667, 0.1667, 0.2614], ["H", 0.3333, 0.5, 0.2614], ["H", 0.5, 0.8333, 0.2614], ["H", 0.5, 0.3333, 0.2614], ["H", 0.6667, 0.6667, 0.2614], ["H", 0.8333, 0.0, 0.2614], ["H", 0.6667, 0.1667, 0.2614], ["H", 0.8333, 0.5, 0.2614], ["H", 0.0, 0.8333, 0.2614], ["H", 0.0, 0.3333, 0.2614], ["O", 0.8442, 0.1438, 0.6426], ["O", 0.5894, 0.7027, 0.78], ["O", 0.9341, 0.554, 0.7461], ["Si", 0.1589, 0.6656, 0.6589], ["O", 0.3042, 0.371, 0.9217], ["O", 0.9919, 0.2624, 0.9135], ["O", 0.8863, 0.7095, 0.7123], ["Si", 0.5387, 0.0635, 0.9289], ["O", 0.057, 0.9931, 0.7259], ["Si", 0.7423, 0.3282, 0.6791], ["O", 0.7056, 0.0174, 0.6852], ["O", 0.8397, 0.6504, 0.964], ["Si", 0.8445, 0.1398, 0.929], ["Ge", 0.501, 0.299, 0.7937], ["O", 0.3505, 0.6962, 0.9641], ["O", 0.567, 0.1592, 0.8591], ["O", 0.8069, 0.9341, 0.8084], ["Si", 0.4689, 0.4994, 0.9283], ["O", 0.9722, 0.162, 0.7632], ["Si", 0.4671, 0.4473, 0.87], ["O", 0.2079, 0.4293, 0.695], ["O", 0.4385, 0.5475, 0.7333], ["O", 0.352, 0.5046, 0.8681], ["Ge", 0.1564, 0.3961, 0.9273], ["O", 0.1786, 0.8385, 0.8224], ["Si", 0.8666, 0.0288, 0.8383], ["O", 0.4837, 0.8946, 0.9209], ["O", 0.6365, 0.8421, 0.9639], ["O", 0.6827, 0.8333, 0.6442], ["O", 0.161, 0.8673, 0.9626], ["O", 0.3085, 0.0278, 0.7092], ["Si", 0.9007, 0.6404, 0.8875], ["O", 0.8959, 0.3401, 0.6854], ["Ge", 0.315, 0.3843, 0.7163], ["O", 0.6745, 0.542, 0.7497], ["O", 0.9636, 0.9889, 0.6451], ["O", 0.8319, 0.8443, 0.7551], ["O", 0.6654, 0.3978, 0.813], ["O", 0.9809, 0.1401, 0.6895], ["O", 0.0973, 0.0277, 0.7907], ["O", 0.5494, 0.2384, 0.7625], ["O", 0.5047, 0.9886, 0.6445], ["O", 0.8179, 0.8754, 0.6921], ["O", 0.6984, 0.3661, 0.9628], ["O", 0.5772, 0.5418, 0.844], ["Si", 0.4272, 0.142, 0.8762], ["Si", 0.8964, 0.8595, 0.7217], ["Ge", 0.2351, 0.9866, 0.7981], ["O", 0.0786, 0.4233, 0.7407], ["O", 0.422, 0.3349, 0.6946], ["O", 0.0088, 0.0022, 0.9658], ["Si", 0.9891, 0.3423, 0.83], ["O", 0.8244, 0.9868, 0.9178], ["Ge", 0.3633, 0.9198, 0.7332], ["O", 0.5093, 0.0482, 0.9647], ["O", 0.0225, 0.5243, 0.6423], ["O", 0.7264, 0.0353, 0.851], ["O", 0.3965, 0.2723, 0.8677], ["O", 0.8217, 0.5633, 0.8571], ["O", 0.3043, 0.6679, 0.6451], ["O", 0.2544, 0.26, 0.7453], ["Si", 0.6302, 0.1447, 0.768], ["Si", 0.1488, 0.0062, 0.9495], ["O", 0.1435, 0.3363, 0.6436], ["O", 0.9958, 0.1936, 0.8322], ["Si", 0.8434, 0.5105, 0.9493], ["O", 0.0692, 0.734, 0.8783], ["O", 0.259, 0.7343, 0.7453], ["O", 0.5093, 0.496, 0.9627], ["O", 0.543, 0.9998, 0.7486], ["Ge", 0.1035, 0.5932, 0.7309], ["O", 0.7302, 0.4377, 0.7018], ["Si", 0.6838, 0.1528, 0.8381], ["O", 0.5119, 0.5289, 0.6445], ["Si", 0.7207, 0.5514, 0.8295], ["O", 0.1906, 0.5487, 0.9066], ["O", 0.295, 0.1478, 0.963], ["O", 0.6317, 0.1127, 0.8037], ["O", 0.9809, 0.5033, 0.9641], ["O", 0.0098, 0.3902, 0.7957], ["O", 0.7074, 0.1554, 0.9194], ["Ge", 0.3961, 0.1673, 0.6851], ["O", 0.4472, 0.4235, 0.785], ["O", 0.8504, 0.1624, 0.9647], ["O", 0.8142, 0.662, 0.6447], ["O", 0.1108, 0.0065, 0.9149], ["O", 0.1183, 0.639, 0.693], ["Si", 0.8465, 0.0148, 0.6683], ["O", 0.8, 0.6875, 0.8068], ["Si", 0.8022, 0.5546, 0.7285], ["Si", 0.2422, 0.5669, 0.8715], ["O", 0.5586, 0.4809, 0.9015], ["O", 0.106, 0.4694, 0.8503], ["O", 0.2829, 0.9716, 0.7628], ["O", 0.5805, 0.1712, 0.687], ["O", 0.934, 0.9622, 0.8615], ["Si", 0.9626, 0.3076, 0.7639], ["O", 0.4225, 0.8769, 0.6979], ["O", 0.8312, 0.3073, 0.841], ["O", 0.849, 0.7464, 0.9021], ["O", 0.456, 0.1341, 0.912], ["O", 0.8651, 0.5216, 0.914], ["Si", 0.2103, 0.8217, 0.8573], ["O", 0.2994, 0.734, 0.8614], ["O", 0.293, 0.9847, 0.8694], ["O", 0.1534, 0.3747, 0.9656], ["O", 0.346, 0.1521, 0.6473], ["O", 0.4917, 0.6581, 0.9214], ["O", 0.7939, 0.2489, 0.7564], ["Ge", 0.9333, 0.9329, 0.8994], ["Si", 0.5525, 0.9971, 0.679], ["Si", 0.5353, 0.5543, 0.7615], ["O", 0.3737, 0.1494, 0.8141], ["Ge", 0.044, 0.3116, 0.6765], ["O", 0.1636, 0.81, 0.6448], ["Si", 0.4924, 0.7784, 0.9423], ["Ge", 0.097, 0.1066, 0.7564], ["O", 0.7016, 0.3458, 0.6452], ["Si", 0.7613, 0.7955, 0.7878], ["Ge", 0.6725, 0.6706, 0.6664]]}, "structure_after_r2scan": {"lattice_angstrom": [[9.228, 5.328, 0.0], [-9.228, 5.328, 0.0], [0.0, 0.0, 45.043]], "sites_fractional": [["Si", 0.0031, 0.5009, 0.6063], ["Si", 0.1669, 0.8294, 0.6085], ["Si", 0.9935, 0.9954, 0.6091], ["Si", 0.1613, 0.3295, 0.6087], ["Si", 0.3289, 0.664, 0.6089], ["Si", 0.335, 0.1617, 0.6113], ["Si", 0.5058, 0.5061, 0.6109], ["Si", 0.6686, 0.8343, 0.6049], ["Si", 0.501, 0.9954, 0.6082], ["Si", 0.6741, 0.3333, 0.6099], ["Si", 0.836, 0.6657, 0.6074], ["Si", 0.8342, 0.1612, 0.6064], ["C", 0.1681, 0.6666, 0.5926], ["C", 0.3344, 0.9979, 0.5954], ["C", 0.1672, 0.1632, 0.5966], ["C", 0.3342, 0.498, 0.5966], ["C", 0.4982, 0.8288, 0.5942], ["C", 0.5029, 0.3341, 0.5982], ["C", 0.6685, 0.6659, 0.5937], ["C", 0.8335, 0.9978, 0.5918], ["C", 0.6668, 0.1649, 0.5949], ["C", 0.8344, 0.499, 0.5942], ["C", 0.0021, 0.8332, 0.595], ["C", 0.9985, 0.3317, 0.5935], ["Si", 0.1672, 0.667, 0.5518], ["Si", 0.3332, 0.9995, 0.553], ["Si", 0.1668, 0.1656, 0.5535], ["Si", 0.3338, 0.4997, 0.5534], ["Si", 0.4989, 0.8322, 0.5523], ["Si", 0.5003, 0.3335, 0.5539], ["Si", 0.6667, 0.6661, 0.5521], ["Si", 0.8337, 0.9997, 0.5513], ["Si", 0.6664, 0.1666, 0.5527], ["Si", 0.8333, 0.4997, 0.5524], ["Si", 0.0006, 0.8335, 0.5528], ["Si", 0.9997, 0.333, 0.5521], ["C", 0.1667, 0.5, 0.5386], ["C", 0.3333, 0.8333, 0.5386], ["C", 0.1667, 1.0, 0.5386], ["C", 0.3333, 0.3333, 0.5386], ["C", 0.5, 0.6667, 0.5386], ["C", 0.5, 0.1667, 0.5386], ["C", 0.6667, 0.5, 0.5386], ["C", 0.8333, 0.8333, 0.5386], ["C", 0.6667, 1.0, 0.5386], ["C", 0.8333, 0.3333, 0.5386], ["C", 0.0, 0.6667, 0.5386], ["C", 0.0, 0.1667, 0.5386], ["Si", 0.1667, 0.5, 0.4966], ["Si", 0.3333, 0.8333, 0.4966], ["Si", 0.1667, 1.0, 0.4966], ["Si", 0.3333, 0.3333, 0.4966], ["Si", 0.5, 0.6667, 0.4966], ["Si", 0.5, 0.1667, 0.4966], ["Si", 0.6667, 0.5, 0.4966], ["Si", 0.8333, 0.8333, 0.4966], ["Si", 0.6667, 1.0, 0.4966], ["Si", 0.8333, 0.3333, 0.4966], ["Si", 0.0, 0.6667, 0.4966], ["Si", 0.0, 0.1667, 0.4966], ["C", 0.1667, 0.6667, 0.4826], ["C", 0.3333, 0.0, 0.4826], ["C", 0.1667, 0.1667, 0.4826], ["C", 0.3333, 0.5, 0.4826], ["C", 0.5, 0.8333, 0.4826], ["C", 0.5, 0.3333, 0.4826], ["C", 0.6667, 0.6667, 0.4826], ["C", 0.8333, 0.0, 0.4826], ["C", 0.6667, 0.1667, 0.4826], ["C", 0.8333, 0.5, 0.4826], ["C", 0.0, 0.8333, 0.4826], ["C", 0.0, 0.3333, 0.4826], ["Si", 0.1667, 0.6667, 0.4407], ["Si", 0.3333, 0.0, 0.4407], ["Si", 0.1667, 0.1667, 0.4407], ["Si", 0.3333, 0.5, 0.4407], ["Si", 0.5, 0.8333, 0.4407], ["Si", 0.5, 0.3333, 0.4407], ["Si", 0.6667, 0.6667, 0.4407], ["Si", 0.8333, 0.0, 0.4407], ["Si", 0.6667, 0.1667, 0.4407], ["Si", 0.8333, 0.5, 0.4407], ["Si", 0.0, 0.8333, 0.4407], ["Si", 0.0, 0.3333, 0.4407], ["C", 1.0, 0.5, 0.4268], ["C", 0.1667, 0.8333, 0.4268], ["C", 0.0, 0.0, 0.4268], ["C", 0.1667, 0.3333, 0.4268], ["C", 0.3333, 0.6667, 0.4268], ["C", 0.3333, 0.1667, 0.4268], ["C", 0.5, 0.5, 0.4268], ["C", 0.6667, 0.8333, 0.4268], ["C", 0.5, 1.0, 0.4268], ["C", 0.6667, 0.3333, 0.4268], ["C", 0.8333, 0.6667, 0.4268], ["C", 0.8333, 0.1667, 0.4268], ["Si", 1.0, 0.5, 0.3848], ["Si", 0.1667, 0.8333, 0.3848], ["Si", 0.0, 0.0, 0.3848], ["Si", 0.1667, 0.3333, 0.3848], ["Si", 0.3333, 0.6667, 0.3848], ["Si", 0.3333, 0.1667, 0.3848], ["Si", 0.5, 0.5, 0.3848], ["Si", 0.6667, 0.8333, 0.3848], ["Si", 0.5, 1.0, 0.3848], ["Si", 0.6667, 0.3333, 0.3848], ["Si", 0.8333, 0.6667, 0.3848], ["Si", 0.8333, 0.1667, 0.3848], ["C", 0.1667, 0.6667, 0.3708], ["C", 0.3333, 0.0, 0.3708], ["C", 0.1667, 0.1667, 0.3708], ["C", 0.3333, 0.5, 0.3708], ["C", 0.5, 0.8333, 0.3708], ["C", 0.5, 0.3333, 0.3708], ["C", 0.6667, 0.6667, 0.3708], ["C", 0.8333, 0.0, 0.3708], ["C", 0.6667, 0.1667, 0.3708], ["C", 0.8333, 0.5, 0.3708], ["C", 0.0, 0.8333, 0.3708], ["C", 0.0, 0.3333, 0.3708], ["H", 0.1667, 0.6667, 0.347], ["H", 0.3333, 0.0, 0.347], ["H", 0.1667, 0.1667, 0.347], ["H", 0.3333, 0.5, 0.347], ["H", 0.5, 0.8333, 0.347], ["H", 0.5, 0.3333, 0.347], ["H", 0.6667, 0.6667, 0.347], ["H", 0.8333, 0.0, 0.347], ["H", 0.6667, 0.1667, 0.347], ["H", 0.8333, 0.5, 0.347], ["H", 0.0, 0.8333, 0.347], ["H", 0.0, 0.3333, 0.347], ["Si", 0.9976, 0.5, 0.0008], ["Si", 0.1653, 0.8367, 0.9994], ["Si", 0.9978, 0.0002, 0.0016], ["Si", 0.1645, 0.3404, 0.0003], ["Si", 0.335, 0.6719, 0.0003], ["Si", 0.3269, 0.1647, 0.9993], ["Si", 0.5, 0.4981, 0.9991], ["Si", 0.6602, 0.8336, 0.9998], ["Si", 0.501, 0.0085, 0.0001], ["Si", 0.6709, 0.337, 0.9995], ["Si", 0.8339, 0.666, 0.0002], ["Si", 0.8357, 0.1656, 0.0001], ["C", 0.1659, 0.6687, 0.0127], ["C", 0.3319, 0.0017, 0.0139], ["C", 0.1648, 0.1715, 0.0139], ["C", 0.3358, 0.5036, 0.0134], ["C", 0.4986, 0.8391, 0.0144], ["C", 0.4986, 0.3308, 0.0123], ["C", 0.6657, 0.6674, 0.0126], ["C", 0.8298, 0.9971, 0.0139], ["C", 0.6702, 0.1704, 0.0134], ["C", 0.8328, 0.5013, 0.0153], ["C", 0.9986, 0.8332, 0.0144], ["C", 0.9976, 0.3343, 0.0146], ["Si", 0.1665, 0.6674, 0.0555], ["Si", 0.333, 0.0001, 0.0557], ["Si", 0.1666, 0.168, 0.0558], ["Si", 0.3341, 0.5006, 0.0556], ["Si", 0.4997, 0.8346, 0.0559], ["Si", 0.4995, 0.3323, 0.0552], ["Si", 0.6665, 0.6668, 0.0553], ["Si", 0.8323, 0.999, 0.0559], ["Si", 0.6677, 0.1676, 0.0556], ["Si", 0.8331, 0.4999, 0.0563], ["Si", 0.9996, 0.8327, 0.056], ["Si", 0.9991, 0.3332, 0.0561], ["C", 0.1667, 0.5, 0.0698], ["C", 0.3333, 0.8333, 0.0698], ["C", 0.1667, 1.0, 0.0698], ["C", 0.3333, 0.3333, 0.0698], ["C", 0.5, 0.6667, 0.0698], ["C", 0.5, 0.1667, 0.0698], ["C", 0.6667, 0.5, 0.0698], ["C", 0.8333, 0.8333, 0.0698], ["C", 0.6667, 1.0, 0.0698], ["C", 0.8333, 0.3333, 0.0698], ["C", 0.0, 0.6667, 0.0698], ["C", 0.0, 0.1667, 0.0698], ["Si", 0.1667, 0.5, 0.1118], ["Si", 0.3333, 0.8333, 0.1118], ["Si", 0.1667, 1.0, 0.1118], ["Si", 0.3333, 0.3333, 0.1118], ["Si", 0.5, 0.6667, 0.1118], ["Si", 0.5, 0.1667, 0.1118], ["Si", 0.6667, 0.5, 0.1118], ["Si", 0.8333, 0.8333, 0.1118], ["Si", 0.6667, 1.0, 0.1118], ["Si", 0.8333, 0.3333, 0.1118], ["Si", 0.0, 0.6667, 0.1118], ["Si", 0.0, 0.1667, 0.1118], ["C", 0.1667, 0.6667, 0.1258], ["C", 0.3333, 0.0, 0.1258], ["C", 0.1667, 0.1667, 0.1258], ["C", 0.3333, 0.5, 0.1258], ["C", 0.5, 0.8333, 0.1258], ["C", 0.5, 0.3333, 0.1258], ["C", 0.6667, 0.6667, 0.1258], ["C", 0.8333, 0.0, 0.1258], ["C", 0.6667, 0.1667, 0.1258], ["C", 0.8333, 0.5, 0.1258], ["C", 0.0, 0.8333, 0.1258], ["C", 0.0, 0.3333, 0.1258], ["Si", 0.1667, 0.6667, 0.1677], ["Si", 0.3333, 0.0, 0.1677], ["Si", 0.1667, 0.1667, 0.1677], ["Si", 0.3333, 0.5, 0.1677], ["Si", 0.5, 0.8333, 0.1677], ["Si", 0.5, 0.3333, 0.1677], ["Si", 0.6667, 0.6667, 0.1677], ["Si", 0.8333, 0.0, 0.1677], ["Si", 0.6667, 0.1667, 0.1677], ["Si", 0.8333, 0.5, 0.1677], ["Si", 0.0, 0.8333, 0.1677], ["Si", 0.0, 0.3333, 0.1677], ["C", 1.0, 0.5, 0.1816], ["C", 0.1667, 0.8333, 0.1816], ["C", 0.0, 0.0, 0.1816], ["C", 0.1667, 0.3333, 0.1816], ["C", 0.3333, 0.6667, 0.1816], ["C", 0.3333, 0.1667, 0.1816], ["C", 0.5, 0.5, 0.1816], ["C", 0.6667, 0.8333, 0.1816], ["C", 0.5, 1.0, 0.1816], ["C", 0.6667, 0.3333, 0.1816], ["C", 0.8333, 0.6667, 0.1816], ["C", 0.8333, 0.1667, 0.1816], ["Si", 1.0, 0.5, 0.2236], ["Si", 0.1667, 0.8333, 0.2236], ["Si", 0.0, 0.0, 0.2236], ["Si", 0.1667, 0.3333, 0.2236], ["Si", 0.3333, 0.6667, 0.2236], ["Si", 0.3333, 0.1667, 0.2236], ["Si", 0.5, 0.5, 0.2236], ["Si", 0.6667, 0.8333, 0.2236], ["Si", 0.5, 1.0, 0.2236], ["Si", 0.6667, 0.3333, 0.2236], ["Si", 0.8333, 0.6667, 0.2236], ["Si", 0.8333, 0.1667, 0.2236], ["C", 0.1667, 0.6667, 0.2376], ["C", 0.3333, 0.0, 0.2376], ["C", 0.1667, 0.1667, 0.2376], ["C", 0.3333, 0.5, 0.2376], ["C", 0.5, 0.8333, 0.2376], ["C", 0.5, 0.3333, 0.2376], ["C", 0.6667, 0.6667, 0.2376], ["C", 0.8333, 0.0, 0.2376], ["C", 0.6667, 0.1667, 0.2376], ["C", 0.8333, 0.5, 0.2376], ["C", 0.0, 0.8333, 0.2376], ["C", 0.0, 0.3333, 0.2376], ["H", 0.1667, 0.6667, 0.2614], ["H", 0.3333, 0.0, 0.2614], ["H", 0.1667, 0.1667, 0.2614], ["H", 0.3333, 0.5, 0.2614], ["H", 0.5, 0.8333, 0.2614], ["H", 0.5, 0.3333, 0.2614], ["H", 0.6667, 0.6667, 0.2614], ["H", 0.8333, 0.0, 0.2614], ["H", 0.6667, 0.1667, 0.2614], ["H", 0.8333, 0.5, 0.2614], ["H", 0.0, 0.8333, 0.2614], ["H", 0.0, 0.3333, 0.2614], ["O", 0.8373, 0.1384, 0.6418], ["O", 0.5797, 0.6702, 0.7827], ["O", 0.9372, 0.5502, 0.7468], ["Si", 0.1569, 0.6603, 0.6587], ["O", 0.3028, 0.3538, 0.9215], ["O", 0.9929, 0.2423, 0.9135], ["O", 0.8506, 0.6706, 0.7107], ["Si", 0.5385, 0.0488, 0.9287], ["O", 0.0303, 0.9565, 0.7229], ["Si", 0.7402, 0.3112, 0.6793], ["O", 0.7016, 0.0024, 0.6848], ["O", 0.8394, 0.6449, 0.9638], ["Si", 0.8441, 0.1234, 0.9293], ["Ge", 0.492, 0.2692, 0.7948], ["O", 0.3481, 0.688, 0.9641], ["O", 0.5663, 0.136, 0.8582], ["O", 0.8047, 0.907, 0.8086], ["Si", 0.4661, 0.4851, 0.9284], ["O", 0.9648, 0.1366, 0.7601], ["Si", 0.4687, 0.4303, 0.8701], ["O", 0.2106, 0.4114, 0.6954], ["O", 0.4333, 0.5208, 0.7351], ["O", 0.3521, 0.4852, 0.8675], ["Ge", 0.1556, 0.38, 0.927], ["O", 0.1703, 0.8132, 0.822], ["Si", 0.8673, 0.0071, 0.8379], ["O", 0.4819, 0.8803, 0.9205], ["O", 0.6335, 0.831, 0.9637], ["O", 0.6826, 0.8397, 0.6421], ["O", 0.1604, 0.8597, 0.963], ["O", 0.3034, 0.0078, 0.7084], ["Si", 0.9006, 0.6232, 0.8873], ["O", 0.8969, 0.3282, 0.6848], ["Ge", 0.3138, 0.3613, 0.7166], ["O", 0.6657, 0.5106, 0.7525], ["O", 0.9547, 0.978, 0.6443], ["O", 0.8095, 0.8134, 0.7542], ["O", 0.6562, 0.371, 0.8138], ["O", 0.9715, 0.1217, 0.6888], ["O", 0.0844, 0.9942, 0.7879], ["O", 0.5412, 0.2114, 0.7633], ["O", 0.5026, 0.9792, 0.6439], ["O", 0.7839, 0.8314, 0.6895], ["O", 0.698, 0.3602, 0.963], ["O", 0.5804, 0.5264, 0.8444], ["Si", 0.428, 0.1222, 0.8754], ["Si", 0.8695, 0.8227, 0.7209], ["Ge", 0.2242, 0.9574, 0.797], ["O", 0.0657, 0.401, 0.7384], ["O", 0.4244, 0.3195, 0.6945], ["O", 0.0102, 0.9974, 0.9655], ["Si", 0.9902, 0.3197, 0.8282], ["O", 0.8237, 0.9696, 0.9179], ["Ge", 0.3602, 0.8978, 0.7327], ["O", 0.5089, 0.0381, 0.9643], ["O", 0.021, 0.52, 0.6422], ["O", 0.728, 0.0145, 0.8506], ["O", 0.4026, 0.2561, 0.8668], ["O", 0.8226, 0.5408, 0.857], ["O", 0.3029, 0.6635, 0.6451], ["O", 0.2453, 0.2228, 0.7426], ["Si", 0.6256, 0.1208, 0.7679], ["Si", 0.1495, 0.9983, 0.9498], ["O", 0.1386, 0.3235, 0.644], ["O", 0.995, 0.17, 0.83], ["Si", 0.8431, 0.5041, 0.9497], ["O", 0.0692, 0.7154, 0.8783], ["O", 0.2619, 0.7102, 0.7442], ["O", 0.5062, 0.4873, 0.9629], ["O", 0.5388, 0.9766, 0.7481], ["Ge", 0.1004, 0.5763, 0.7305], ["O", 0.7226, 0.4033, 0.7052], ["Si", 0.6844, 0.1304, 0.8375], ["O", 0.5343, 0.5456, 0.6478], ["Si", 0.7194, 0.5275, 0.8298], ["O", 0.1862, 0.5277, 0.905], ["O", 0.2949, 0.1406, 0.963], ["O", 0.6297, 0.0869, 0.8032], ["O", 0.9813, 0.4992, 0.9644], ["O", 0.0112, 0.3664, 0.7938], ["O", 0.7072, 0.1386, 0.919], ["Ge", 0.3916, 0.149, 0.6846], ["O", 0.4312, 0.3882, 0.7858], ["O", 0.851, 0.1537, 0.9646], ["O", 0.8287, 0.665, 0.6442], ["O", 0.1111, 0.9921, 0.9149], ["O", 0.1145, 0.6289, 0.6929], ["Si", 0.8408, 0.0133, 0.6653], ["O", 0.7992, 0.661, 0.8063], ["Si", 0.7916, 0.5254, 0.7305], ["Si", 0.2406, 0.5459, 0.8703], ["O", 0.5572, 0.4658, 0.902], ["O", 0.1081, 0.4466, 0.8484], ["O", 0.2713, 0.9414, 0.7616], ["O", 0.5767, 0.1535, 0.6863], ["O", 0.9391, 0.9479, 0.8616], ["Si", 0.957, 0.2833, 0.7623], ["O", 0.42, 0.8586, 0.697], ["O", 0.8322, 0.2853, 0.8391], ["O", 0.8482, 0.7308, 0.9007], ["O", 0.4564, 0.1183, 0.9111], ["O", 0.8636, 0.5084, 0.9144], ["Si", 0.2085, 0.8011, 0.8568], ["O", 0.2969, 0.7127, 0.8602], ["O", 0.2927, 0.9651, 0.8685], ["O", 0.1555, 0.3705, 0.9653], ["O", 0.338, 0.1421, 0.6475], ["O", 0.4851, 0.6422, 0.9213], ["O", 0.7881, 0.228, 0.7559], ["Ge", 0.9341, 0.9177, 0.8996], ["Si", 0.5475, 0.9817, 0.6782], ["Si", 0.5254, 0.5231, 0.7637], ["O", 0.3612, 0.1175, 0.8137], ["Ge", 0.045, 0.2989, 0.6774], ["O", 0.162, 0.8055, 0.6448], ["Si", 0.4892, 0.7644, 0.9423], ["Ge", 0.0841, 0.0737, 0.7538], ["O", 0.7016, 0.3409, 0.6461], ["Si", 0.7532, 0.7664, 0.7886], ["Ge", 0.6995, 0.6979, 0.66]]}, "definitions": "The barrier for holes is the channel's valence edge less the insulator's, and that for electrons is the insulator's conduction edge less the channel's. By our own rule, the glass's valence edge passes over one filled level for every 20 anions, which in oxides usually puts it 0.2 to 0.7 eV under the highest, and with nitrogen can put it further. Its conduction edge passes over up to as many empty levels that are spread over fewer than ten atoms.", "run_times": ["r²SCAN and HSE06 on the channel's crystal (8 atoms): 8 s on 16 vCPUs (Intel Xeon).", "melt, quench and vibrations of the glass with PET-MAD, 6 runs (120 atoms): 1,180 to 2,224 s each on 4 vCPUs (AMD EPYC, Intel Xeon).", "r²SCAN relaxation of the glass in the DFT code, 6 runs (120 atoms): 95 to 246 s each on 16 vCPUs (AMD EPYC, Intel Xeon).", "levels of the glass in the DFT code, once with HSE06 and twice with dielectric-dependent PBE0, 6 runs (120 atoms): 286 to 622 s each on 16 vCPUs (AMD EPYC).", "melt and quench of the insulator on the channel with PET-MAD, 10 runs (288 atoms): 823 to 2,573 s each on 16 vCPUs (AMD EPYC, Intel Xeon).", "r²SCAN relaxation of the stack in the DFT code, 10 runs (384 atoms): 162 to 491 s each on 16 vCPUs (AMD EPYC, Intel Xeon)."]}